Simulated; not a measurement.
{"molecule": "AsI3", "what": "The cross section and rate for the ionisation of arsenic triiodide by electrons, with its polarisability, in the gas", "formula": "AsI3", "about": "Each species is calculated as one molecule in vacuum, in its lowest form found. Molecules are chosen to fill series, and some have never been made.", "series": ["The ions of MI3, in the gas", "The ions of AsX3, in the gas", "The ions of AsH₃₋ₙIₙ, in the gas", "The ions of AsIₙ, in the gas"], "method": {"structure": "The lowest form found of the neutral, a singlet, from starts that the learned potential OrbMol-v2 proposed. It was relaxed in ωB97X-D3(BJ), in PySCF.", "cross_section": "The binary-encounter-Bethe (BEB) model of Kim and Rudd (Phys. Rev. A 50, 3954), a formula with no fitted constant, on the binding and kinetic energies of Hartree–Fock orbitals from PySCF 2.15.1. Those are in def2-TZVP. The level with the largest share (92%) of the orbital that ωB97X-D3(BJ)'s ion lacks is moved to ωB97M-V's vertical ionisation energy, as is any that lies above that, and the others keep Hartree–Fock's energies, which are often too deep. The rates depend strongly on those levels, so they're rougher than the peak. It's the total over all the ions that a collision gives, but leaves out excitation followed by autoionisation. Orbitals of like energies are listed together. Atoms beyond Ne have that basis uncontracted, and SBKJC core potentials, after Huo and Kim (Chem. Phys. Lett. 319, 576). Ionisation from those cores is left out.", "on_G₀W₀'s_levels": "The same sum, on ωB97X-D3(BJ)'s orbitals in that basis, with their binding energies from PySCF's G₀W₀ (density-fitted, by analytic continuation), and with no level moved. Each estimates a band of the photoelectron spectrum, without spin–orbit coupling, though beyond about 20 eV a real band often breaks up into satellites. Levels that DFT puts deeper than 40 eV only keep DFT's energies, and are marked so. A level's make-up is Löwdin's, in the free atoms' orbitals.", "dipole_and_polarisability": "ωB97M-V without its VV10 term, in PySCF, with all electrons in x2c-TZVPPall and diffuse functions. The polarisability is the electronic part alone, from the dipole in small static fields."}, "checks_against_measurements": ["On 13 measured peak cross sections of main-group molecules (etchants, CO2 and halides of Si, Ga, Ge and Sn), BEB on Hartree–Fock's levels is off by a mean of 1.54 Å² (20.6%), and it misses the limits that were set beforehand (20% in values, 50% in their differences, and 85% of those with the right sign). Its mean signed error is -9.8%, and its largest is 3.71 Å². Its differences between related molecules are 38% off, and 10 of the 11 that are clearly not zero have the right sign. On those 13, BEB on G₀W₀'s levels is off by 22.7%, and misses the limits too. On 7 more (alcohols, oxides of nitrogen and C2H2), which are too few to judge, the two are off by 12.5% and 20.6%, or 16.1% and 19.5% with a rough value for SiMe4.", "The rates, and the cross sections away from the peak, aren't checked.", "On 240 measured photoelectron bands up to 20 eV, of 50 small closed-shell molecules with no metal (matched in order), G₀W₀ is off by a mean of 0.24 eV (1.6%) and at most 1.0 eV, which passes the limit of 3% that was set beforehand. On 58 measured first bands of closed shells, many with heavy atoms, G₀W₀ is off by a mean of 0.15 eV (1.3%) and at most 0.5 eV, which passes the limit of 3% that was set beforehand. Radicals' aren't checked.", "On 16 measured polarisabilities (of hydrides, halides, three metallocenes and OsO4), ωB97M-V is off by a mean of 0.31 Å³ (3.6%), which passes the limit of 6% that was set beforehand, as do its trends. It had no case like this one, so this counts as unchecked."], "vertical_ionisation_energy_eV": {"ωB97M-V": 9.08, "PBE0-D3(BJ)": 8.9, "r²SCAN-D4": 8.82, "B2GP-PLYP-D3(BJ)": 8.95, "CCSD(T)": 9.01}, "Hartree–Fock_orbitals_[binding_eV,kinetic_eV,electrons]": [[9.6, 14.8, 2, "moved to the ionisation energy"], [10.1, 14.3, 6], [11.1, 12.7, 4], [12.7, 11.4, 2], [13.3, 12.9, 4], [20.3, 12.3, 2], [24.5, 10.4, 4], [26.9, 7.9, 2]], "BEB_cross_section_Å²": {"10 eV": 0.236, "12 eV": 2.18, "15 eV": 5.94, "20 eV": 11.0, "30 eV": 16.3, "50 eV": 19.2, "70 eV": 18.8, "100 eV": 17.1, "200 eV": 12.3, "500 eV": 6.67, "1000 eV": 3.92}, "its_peak": {"eV": 54, "Å²": 19.2}, "BEB_rate_coefficient_for_Maxwellian_electrons_m³_per_s": {"kT = 2 eV": {"value": 1e-15, "with_the_methods'_highest_and_lowest_ionisation_energies": [1e-15, 1.1e-15]}, "kT = 3 eV": {"value": 7.4e-15, "with_the_methods'_highest_and_lowest_ionisation_energies": [7.4e-15, 7.7e-15]}, "kT = 5 eV": {"value": 4.1e-14, "with_the_methods'_highest_and_lowest_ionisation_energies": [4.1e-14, 4.2e-14]}, "kT = 10 eV": {"value": 1.7e-13, "with_the_methods'_highest_and_lowest_ionisation_energies": [1.7e-13, 1.8e-13]}}, "on_G₀W₀'s_levels": {"G₀W₀_levels_[binding_eV,kinetic_eV,electrons,make-up]": [[9.4, 14.8, 4, "86% I 5p"], [9.6, 14.4, 4, "99% I 5p"], [10.5, 12.8, 4, "98% I 5p"], [11.9, 11.5, 2, "58% I 5p, 35% As 4p"], [12.6, 13.0, 4, "61% I 5p, 32% As 4p"], [18.2, 12.6, 2, "42% As 4s, 41% I 5s"], [21.3, 10.6, 4, "90% I 5s"], [23.2, 8.0, 2, "54% I 5s, 36% As 4s"]], "BEB_cross_section_Å²": {"10 eV": 0.41, "12 eV": 2.78, "15 eV": 7.06, "20 eV": 12.4, "30 eV": 18.3, "50 eV": 21.1, "70 eV": 20.5, "100 eV": 18.5, "200 eV": 13.2, "500 eV": 7.14, "1000 eV": 4.18}, "its_peak": {"eV": 52, "Å²": 21.1}, "BEB_rate_coefficient_for_Maxwellian_electrons_m³_per_s": {"kT = 2 eV": 1.3e-15, "kT = 3 eV": 8.8e-15, "kT = 5 eV": 4.7e-14, "kT = 10 eV": 2e-13}, "agreement": "Its first level, at 9.35 eV, is within 1% of ωB97M-V's vertical ionisation energy without its spin–orbit shift. Its peak is 10% above that on Hartree–Fock's levels, and its rate at kT = 3 eV is 19% above theirs."}, "in_ωB97M-V": {"dipole_moment_D": 0.73, "mean_polarisability_Å³": 21.1}, "atoms_in_ωB97X-D3(BJ)_Å": "As 0.000 0.000 0.000; I 2.031 -1.326 -0.653; I 1.052 2.262 0.293; I -0.192 -0.685 2.409", "run_times": ["ωB97X-D3(BJ) relaxations of a neutral species, with its vibrations, and its single points in four functionals and with spin–orbit coupling, and its ions at that structure, its Hartree–Fock orbitals and its dipole in small fields, in PySCF (4 atoms): 846 s on 8 vCPUs (AMD EPYC).", "ωB97X-D3(BJ) single points of a neutral and its cation, with the neutral's Hartree–Fock orbitals and G0W0 levels, in PySCF (4 atoms): 82 s on 8 vCPUs (Intel Xeon)."]}